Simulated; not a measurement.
{"formula": "ScNi8P2", "space_group": "C2/m", "property": "electric field gradients and quadrupole couplings", "method": {"name": "r²SCAN", "program": "our DFT code", "known_error": "In our tests on 74 crystals, 83 quadrupole couplings of various elements lay typically 10% from the measured ones, and within 25% four times in five, though small ones can be far off."}, "notes": ["The gradients are for atoms at rest. Vzz is the tensor's principal value of largest size. A coupling is the size of eQVzz/h, for the isotope's tabulated quadrupole moment Q (Stone, IAEA, INDC(NDS)-0833, 2021). A site's number counts its element's sites in the structure's order.", "The gradient at Ni1, Ni2, Ni3 and Ni4 is less sure than the known error says. In our repeats of gradients over 0.3 × 10²¹ V/m² that passed our other checks, our DFT code's and VASP's sizes differed by over a quarter at 17 of 48 sites of Ni and 12 of 44 of Ir, against 4% of all others."], "caution": "Some of these results are doubtful; see the notes after them.", "values": {"sites": {"Sc": {"Vzz_1e21_V_per_m2": -1.34, "asymmetry": 0.92, "Vzz_axis": "at 75° to its shortest bond (to P)", "isotope": "45Sc", "quadrupole_coupling_size_MHz": 7.12, "highest_NQR_line_MHz": 1.39}, "Ni1": {"Vzz_1e21_V_per_m2": -2.27, "asymmetry": 0.01, "isotope": "61Ni", "quadrupole_coupling_size_MHz": 8.87, "highest_NQR_line_MHz": 4.44}, "Ni2": {"Vzz_1e21_V_per_m2": -1.73, "asymmetry": 0.45, "isotope": "61Ni", "quadrupole_coupling_size_MHz": 6.77, "highest_NQR_line_MHz": 3.49}, "Ni3": {"Vzz_1e21_V_per_m2": 2.65, "asymmetry": 0.81, "isotope": "61Ni", "quadrupole_coupling_size_MHz": 10.4, "highest_NQR_line_MHz": 5.72}, "Ni4": {"Vzz_1e21_V_per_m2": 2.62, "asymmetry": 0.12, "isotope": "61Ni", "quadrupole_coupling_size_MHz": 10.3, "highest_NQR_line_MHz": 5.15}, "P": {"Vzz_1e21_V_per_m2": 1.54, "asymmetry": 0.85}}}, "structure": {"cell": {"a": 10.538, "b": 3.6, "c": 8.361, "beta": 126.48}, "sites": [["Sc", "2a", 0, 0, 0], ["Ni", "4i", 0.037, 0, 0.3831], ["Ni", "4i", 0.2432, 0, 0.885], ["Ni", "4i", 0.3178, 0, 0.6494], ["Ni", "4i", 0.3399, 0, 0.3668], ["P", "4i", 0.4302, 0, 0.1952]], "relaxed_in": "r²SCAN", "starting_structure": "a calculated one, made by putting other elements into a structure from the Materials Project or the Crystallography Open Database and relaxing it with the learned potential PET-OMat"}, "ground_state": {"method": "r²SCAN", "program": "our DFT code", "energy_above_hull_meV_per_atom": 40, "magnetic_order": "none"}, "notes_on_the_results": {"notes": ["At Ni1, Ni2, Ni3, Ni4 and P, a coarser mesh of k-points may change the gradient by up to a quarter, or by 0.04 × 10²¹ V/m² where it is small.", "Where the asymmetry is near 1, Vzz's sign and axis say little."]}, "run_times": {"this_property": ["Our DFT code, r²SCAN single point with electric field gradients, 2 runs (11 atoms): 20 s (756 k-points) and 42 s (1,512 k-points) on 16 vCPUs (AMD EPYC)."]}}